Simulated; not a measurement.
{"formula": "IrF6", "space_group": "Pnma", "property": "altermagnetism and spin splitting", "method": {"name": "r²SCAN+rVV10", "program": "dft", "known_error": "Its classing of a given order agreed with a second analysis for all 137 antiferromagnets in our tests, so it is as sure as the calculated order and structure."}, "notes": ["These values belong to the calculated collinear order, which may well not be the real one, and another order would have others.", "The values leave out spin–orbit coupling.", "The remaining notes are on the crystal's structure and ground state.", "Without a U, the gap in r²SCAN+rVV10 of a compound with moments on an open d shell can be several times too narrow.", "With spin–orbit coupling a gap in r²SCAN+rVV10 is usually too narrow, so it needn't be nearer the real one than the gap without.", "The magnetic orders were compared without spin–orbit coupling, which is strong on Ir, and can change which is lowest.", "r²SCAN+rVV10 can choose the wrong magnetic order, or give one to a crystal that really has none."], "caution": "The crystal's structure or ground state is in some doubt; see the notes after the results.", "structure": {"cell": {"a": 9.14, "b": 8.365, "c": 4.84}, "sites": [["Ir", "4c", 0.1268, 0.25, 0.0877], ["F", "4c", 0.0077, 0.25, 0.7799], ["F", "4c", 0.2453, 0.25, 0.3967], ["F", "8d", 0.0115, 0.0941, 0.247], ["F", "8d", 0.2423, 0.0942, 0.9293]], "relaxed_in": "r²SCAN+rVV10", "starting_structure": "a measured one from the Crystallography Open Database"}, "values": {"is_altermagnet": false, "largest_spin_moment_within_a_sphere_μB": 1.21, "best_other_order_less_best_altermagnet_meV_per_magnetic_atom": -2.9}, "ground_state": {"method": "r²SCAN+rVV10", "program": "dft", "energy_above_hull_meV_per_atom": 0, "magnetic_order": "antiferromagnetic"}, "notes_on_the_results": {"notes": ["In the calculated order, spins are opposed in 3/4 of the Ir–Ir pairs at 4.84 Å and in all at 4.86 Å. The real crystal's pattern can be another.", "It isn't an altermagnet, since a translation takes one spin's atoms to the other's, which makes the two spins' bands the same at every k-point. Of the orders that were searched, the best altermagnet lies 2.9 meV per Ir higher. That compares the best order of each sort on the structure and k-points of the search's rougher runs, and so leaves out what each gains by relaxing.", "The remaining notes are on the crystal's structure and ground state.", "Its volume ends 7% smaller than in the measured structure from which it began. The calculation leaves out thermal and zero-point expansion.", "The ground state's band edges weren't searched for again with spin–orbit coupling, so its gap with that may be too wide."]}}